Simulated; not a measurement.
{"formula": "SrPd2In", "space_group": "R-3m", "property": "optical response and colour of a metal", "method": {"name": "r²SCAN", "program": "dft", "known_error": "In our tests on 21 metals, its reflectance near 633 nm missed the measured one by 4 percentage points in the median, but by 19 to 28 in copper, TiN and AuAl₂, and in an earlier test by 38 in VN."}, "notes": ["The spectrum is that of independent particles, without local fields or spin–orbit coupling. The free electrons' damping isn't calculated, but taken as 0.1 eV. The transitions between bands are smeared by 0.1 eV, and their lifetimes, which would smooth peaks and dips, are left out.", "The lowest plasmon is taken as the first energy at which ε₁ rises through zero with an ε₂ under 2, or under 5 if that zero is sharp. The strongest peak of energy loss can lie far higher. Over 8 eV ε₁ often grazes zero, so the plasmon can be many eV wide, and another zero could have counted. Its energy hasn't been tested against measurement."], "values": {"unscreened_plasma_energy_of_free_electrons_eV": 6.14, "least_unscreened_plasma_energy_over_polarisations_eV": 4.02, "polarisation_of_plasmon_and_onset": "across c", "lowest_plasmon_eV": 9.87, "interband_onset_eV": null, "reflectance_percent": {"450 nm": 46, "550 nm": 53, "633 nm": 51, "650 nm": 50}, "permittivity_at_633_nm": {"ε1": -3.3, "ε2": 6.6}, "interband_ε2": {"0.5 eV": 30, "0.75 eV": 8.3, "1 eV": 4.5, "1.25 eV": 3.4, "1.5 eV": 2.7, "2 eV": 6.2, "3 eV": 6.0, "5 eV": 3.3}, "plasmonic_quality_−ε1/ε2_at_633_nm": 0.49, "colour_CIELAB": {"L*": 77, "a*": -4, "b*": 5, "C*": 6}, "sunlight_absorbed_by_an_opaque_piece_percent": 35, "daylight_through_a_10_nm_film_percent": 43, "width_of_hyperbolic_range_eV": 0.11, "absorption_of_a_small_sphere_in_water_um2_per_um3": {"400 to 700 nm": 32, "700 to 1350 nm": 8.4}, "mean_interband_ε2_from_800_to_2500_nm": 7.1}, "structure": {"cell": {"a": 4.627, "c": 15.512}, "sites": [["Sr", "3a", 0, 0, 0], ["Pd", "6c", 0, 0, 0.1985], ["In", "3b", 0, 0, 0.5]], "relaxed_in": "r²SCAN", "starting_structure": "a calculated one from the Alexandria database"}, "ground_state": {"method": "r²SCAN", "program": "dft", "energy_above_hull_meV_per_atom": 15, "magnetic_order": "none"}, "notes_on_the_results": {"notes": ["A reflectance is a flat surface's at normal incidence, and the colour is that of its mirror reflection in daylight. They and ε are means over polarisations. The film is free-standing, and the sunlight is AM1.5G. The sphere is far smaller than the wavelength, and a value for a range is a mean over photon energy.", "The crystal is so anisotropic that the film is calculated from the whole tensor of ε, and not from its mean. The film's value is the daylight that passes through flat grains which are much wider than the wavelength, averaged over all their orientations, for unpolarised light that falls face on. A single crystal 10 nm thick would pass 40 to 47%, depending on its orientation. A film whose grains are far smaller than its thickness would pass 44%, by Bruggeman's effective medium. We haven't tested either model of the grains against a measured film, and grains of a size between them can give a value outside both.", "The free electrons' plasma energy is 6.14 eV (7.0 across c and 4.0 along c). The plasmon is given for light polarised across c, where the crystal conducts best. That polarisation's ε₁ first rises through zero at 6.34 eV, but with an ε₂ of 2.0 that is too damped to count as a plasmon. With such a loss a zero counts only if its width is under a fifth of its energy, and this one's width is 2.75 eV. The lowest zero that is sharp, or has little loss, is the plasmon at 9.87 eV.", "Up to 8 eV, the mean ε₂ of the transitions between bands has a local peak of 7.4 at 2.4 eV. For light polarised across c, the ε₂ of the transitions between bands is already over 1 at 0.3 eV, the lowest energy that is looked at, so no onset is given. A clear window, in which it stays under 1 just above the plasmon, is looked for only where the plasmon lies under 5 eV.", "At 633 nm, by axis, ε is −7.7 + 7.8i across c and 5.6 + 4.2i along c. Depending on the polarisation, it reflects 65% across c and 23% along c, a contrast of 42 points.", "The absorption of a small sphere of it in water has no strong, clear peak between 0.5 and 5 eV, but rises to 81 μm² per μm³ by 5 eV. The sphere's plasmon needs ε₁ near −3.5 and a small ε₂.", "From 1.80 eV to 1.91 eV the crystal is hyperbolic: ε₁ is negative for one polarisation and positive for another, and in both larger in size than ε₂. The loss matters least at 1.85 eV, where ε is −7.7 + 6.7i across c and 4.2 + 3.7i along c. Its lower end is set by the positive ε₁, and just beyond it ε is 3.5 + 3.6i along c. Its upper end is set by the negative ε₁, and just beyond it ε is −7.6 + 7.6i across c."]}, "run_times": {"this_property": ["r²SCAN single point with independent-particle optics (4 atoms, 675 k-points, 43 empty bands, k·p interpolation between the k-points): 6.7 min on 4 vCPUs (AMD EPYC)."]}}